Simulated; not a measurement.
{"formula": "Y4GaPTe2", "space_group": "P2/m", "property": "relaxed structure and formation energy", "method": {"name": "r²SCAN+rVV10", "program": "dft"}, "notes": ["A learned potential took the relaxation's first steps, and DFT finished it. No distortion of lower symmetry was looked for, except any that an order of spins or orbitals brings, so the crystal may be unstable against one.", "The values with spin–orbit coupling rest on a further run, with no atom moved. All the others leave it out.", "The hull is built from a list of measured and predicted phases of these elements, in the same method. Most of those were relaxed by a learned potential and then loosely by DFT, which in a few left the potential's cell as it was.", "In our tests the cohesive energies of 22 transition metals missed by 0.4 eV per atom on average, and a compound carries its elements' errors in proportion.", "The states at the Fermi level are averaged over about 0.1 eV.", "A label such as Y1 counts that element's sites, in the structure's order.", "Our list of phases has no other structure of this formula, so none was compared."], "structure": {"cell": {"a": 7.294, "b": 4.125, "c": 7.461, "beta": 108.41}, "sites": [["Y", "2m", 0.2625, 0, 0.7849], ["Y", "2n", 0.2431, 0.5, 0.2237], ["Ga", "1a", 0, 0, 0], ["P", "1e", 0.5, 0.5, 0], ["Te", "1f", 0, 0.5, 0.5], ["Te", "1g", 0.5, 0, 0.5]], "relaxed_in": "r²SCAN+rVV10", "before_relaxation": {"source": "a calculated one from the Alexandria database", "space_group": "P2/m", "cell": {"a": 7.333, "b": 4.133, "c": 7.497, "beta": 108.34}, "sites": [["Y", "2m", 0.2644, 0, 0.7855], ["Y", "2n", 0.2451, 0.5, 0.2246], ["Ga", "1a", 0, 0, 0], ["P", "1e", 0.5, 0.5, 0], ["Te", "1f", 0, 0.5, 0.5], ["Te", "1g", 0.5, 0, 0.5]]}}, "values": {"formation_energy_eV_per_atom": -1.482, "energy_above_hull_meV_per_atom": 40, "cohesive_energy_eV_per_atom": 5.1, "band_gap_eV": 0.0, "states_at_fermi_level_per_eV_per_atom": 0.23, "unenhanced_sommerfeld_coefficient_mJ_per_K2_per_mol_of_atoms": 0.55, "density_g_per_cm3": 5.55, "volume_Å3_per_atom": 26.62, "magnetic_order": "none", "formation_energy_with_spin_orbit_eV_per_atom": -1.479, "band_gap_with_spin_orbit_eV": 0.0, "states_at_fermi_level_with_spin_orbit_per_eV_per_atom": 0.23, "dimensions_of_bonding": 3, "is_polar": false, "nearest_neighbours_Å": {"Y–P": 2.84, "Y–Ga": 2.86, "Y–Te": 3.09}, "neighbours": {"Y1": "2 P at 2.84 Å, 1 Ga at 2.86 Å and 3 Te at 3.14 Å", "Y2": "1 P at 2.88 Å, 2 Ga at 2.88 Å and 3 Te (2 at 3.09 and 1 at 3.12 Å) [YPTe₃, with angles of 84, 85, 91 and 175°]", "Ga": "6 Y (2 at 2.86 and 4 at 2.88 Å) [octahedron, angles 86 to 94°]", "P": "6 Y (4 at 2.84 and 2 at 2.88 Å)", "Te1": "6 Y (2 at 3.12 and 4 at 3.14 Å)", "Te2": "6 Y (4 at 3.09 and 2 at 3.14 Å)"}, "shortest_distances_of_other_pairs_Å": {"Y–Y": 3.91}, "lowest_mixture_of_other_formulas": [{"formula": "Y2PTe", "space_group": "P6_3/mmc", "share_of_atoms": 0.5, "formation_energy_eV_per_atom": -1.838, "structure_is_by_analogy": true}, {"formula": "Y6GaTe5", "space_group": "C2/m", "share_of_atoms": 0.3, "formation_energy_eV_per_atom": -1.497, "structure_is_from": "Alexandria"}, {"formula": "YGa", "space_group": "Cmcm", "share_of_atoms": 0.2, "formation_energy_eV_per_atom": -0.773, "structure_is_from": "the Materials Project"}], "energy_above_that_mixture_meV_per_atom": 40}, "notes_on_the_results": {"notes": ["Through its 2 P and 3 Te, Y1 shares edges with 8 Y, and corners with 9 Y (Y–P/Te–Y 85 to 180°). Through its 1 P and 3 Te, Y2 shares edges with 5 Y, and corners with 10 Y (Y–P/Te–Y 84 to 180°). That count leaves out Ga.", "The formation energy is relative to hcp Y (ferromagnetic in r²SCAN+rVV10, unlike the real metal; the moments lower that metal by about 40 meV per Y atom), α-Ga, black P (measured enthalpies usually start from red P or else from white P, which lies higher) and trigonal Te.", "No lower state came from starting with parallel spins.", "Its electrons could fill whole bands, but these overlap the next by at least 0.70 eV."], "on_the_method": {"known_error": "On compounds with a large volume per atom in our tests, it missed measured formation enthalpies by 0.06 eV per atom and volumes by 1.7% on average. Its competing phases and elements may have used any of our builds. Put on one zero, their energies agreed within 0.13 meV per atom in nine of ten, but about one magnetic run in fifty ended in another state."}}, "run_times": {"relaxation_and_ground_state": ["The learned potential PET-MAD, first guess at the structure, which DFT may not use (8 atoms): 13 s on 4 vCPUs (Intel Xeon).", "r²SCAN+rVV10 single point, 2 runs (8 atoms): 10 s (144 k-points, light settings) and 17 s (48 k-points, spin-polarised) on 4 vCPUs (AMD EPYC).", "r²SCAN+rVV10 single point, 3 runs (8 atoms): from 8 s (144 k-points, spin-polarised, light settings) to 9 s (420 k-points) on 16 vCPUs (AMD EPYC), summing to 26 s.", "r²SCAN+rVV10 relaxation (8 atoms, 168 k-points, 6 steps): 12 s on 16 vCPUs (AMD EPYC).", "r²SCAN+rVV10 single point with band energies, 3 runs (8 atoms, 240 k-points): from 9 s (bands at 44 k-points) to 11 s (bands at 299 k-points) on 16 vCPUs (AMD EPYC), summing to 29 s.", "r²SCAN+rVV10 single point with density of states (8 atoms, 96 k-points, 768-point k-mesh for the density of states): 9 s on 16 vCPUs (AMD EPYC).", "r²SCAN+rVV10+SOC single point with density of states (8 atoms, 96 k-points, 768-point k-mesh for the density of states): 30 s on 16 vCPUs (AMD EPYC).", "Together these used 31 vCPU-minutes."]}}